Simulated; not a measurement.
{"formula": "CaPb2SnBr8", "space_group": "P2/m", "property": "orbital make-up of the electronic states", "method": {"name": "r²SCAN+rVV10, with Löwdin's projections of the states", "program": "our DFT code", "known_error": "In our tests on 61 crystals, our DFT code and VASP agreed within 0.05 eV on a centre and 1 point on a share nine times in ten, but another choice of orbitals often changes a share by 10 to 60% of itself, and typically moves a centre by 0.1 eV, or by 0.3 for an early metal's d and 0.7 for a metal's p."}, "notes": ["Our DFT code projects the states on free atoms' orbitals, made orthogonal by Löwdin's method, and our own script averages over energy, so counts and shares are approximate.", "A shell's centre is the mean energy of the middle 80% of its filled states, over all its element's atoms, and its marks are the means around their 10% and 90% points. Its count includes its share of the bonds, so a formally empty shell has one too.", "Energies are from the valence-band top, and states are counted down to −17 eV. A shell may have gaps between its marks, so its centre is a mean and needn't be a level. Weight in a distant band can pull a mark far out, and the centre too.", "The shares of the highest filled and the lowest empty state are means over any states that are degenerate with them. Those within 0.3 eV can differ, since a flatter band nearby can outweigh that state.", "The rest of the states lies in shells that aren't named, such as most elements' outer s, or in no orbital, as between the atoms. Most metals' empty p shells aren't projected on, so their neighbours' counts and shares take in part of that weight.", "The empty d shell of Ca is projected on for the shares, and not for the counts.", "The d shell of Ca is wide enough to take in part of the neighbours' states, so its weight in the filled states can be too high.", "These states are calculated without spin–orbit coupling, which would split Br 4p, Pb 6p and Sn 5p.", "The remaining notes are on the crystal's structure and ground state.", "Without spin–orbit coupling, the gap in r²SCAN+rVV10 of a halide of Tl or Pb is typically about 10% too narrow.", "With spin–orbit coupling a gap in r²SCAN+rVV10 is usually too narrow, so it needn't be nearer the real one than the gap without."], "structure": {"cell": {"a": 6.703, "b": 8.82, "c": 7.046, "beta": 90.16}, "sites": [["Ca", "1a", 0, 0, 0], ["Pb", "2l", 0.5, 0.2475, 0.5], ["Sn", "1b", 0, 0.5, 0], ["Br", "2m", 0.2377, 0, 0.6574], ["Br", "2n", 0.2431, 0.5, 0.6508], ["Br", "4o", 0.246, 0.2442, 0.144]], "relaxed_in": "r²SCAN+rVV10", "starting_structure": "a calculated one from the Alexandria database"}, "values": {"filled_shells": {"Pb 6s": {"electrons_per_atom": 2.0, "centre_eV": -7.07, "lower_mark_eV": -8.4, "upper_mark_eV": -1.3}, "Pb 6p": {"electrons_per_atom": 1.3, "centre_eV": null, "lower_mark_eV": null, "upper_mark_eV": -2.4}, "Sn 5s": {"electrons_per_atom": 2.0, "centre_eV": -5.04, "lower_mark_eV": -7.4, "upper_mark_eV": -0.4}, "Sn 5p": {"electrons_per_atom": 1.4, "centre_eV": null, "lower_mark_eV": null, "upper_mark_eV": -2.5}, "Br 4p": {"electrons_per_atom": 5.5, "centre_eV": -2.33, "lower_mark_eV": -3.7, "upper_mark_eV": -1.2}}, "shares_within_0.3_eV_of_the_valence_band_top_percent": {"Br 4p": 66, "Sn 5s": 25, "Pb 6s": 4, "Pb 6p": 1, "Ca 3d": 1, "the rest": 2}, "shares_within_0.3_eV_of_the_conduction_band_bottom_percent": {"Pb 6p": 47, "Sn 5p": 29, "Br 4p": 9, "Ca 3d": 1, "the rest": 13}, "shares_of_the_highest_filled_state_percent": {"Br 4p": 67, "Sn 5s": 24, "Pb 6s": 7, "Pb 6p": 1, "the rest": 1}, "shares_of_the_lowest_empty_state_percent": {"Pb 6p": 65, "Sn 5p": 16, "Br 4p": 4, "Ca 3d": 1, "the rest": 14}}, "ground_state": {"method": "r²SCAN+rVV10", "program": "our DFT code", "energy_above_hull_meV_per_atom": 41, "magnetic_order": "none"}, "notes_on_the_results": {"notes": ["Part of Pb 6p lies far down, among the s bands, which pull its lower mark down to −14.6 eV, and can pull its centre too, which comes out at −4.52 eV, so neither is given as a value.", "Part of Sn 5p lies far down, among the s bands, which pull its lower mark down to −14.5 eV, and can pull its centre too, which comes out at −4.46 eV, so neither is given as a value."]}, "run_times": {"this_property": ["Our DFT code, r²SCAN+rVV10 single point with density of states, 2 runs (12 atoms, 48 k-points, 504-point k-mesh for the density of states): 34 to 43 s each on 16 vCPUs (Intel Xeon).", "Of these, the runs added for the analysis of the shells (methods run: r²SCAN+rVV10) used 11 vCPU-minutes.", "Of these, the runs added for the analysis of the band edges (methods run: r²SCAN+rVV10) used 9.1 vCPU-minutes.", "A calculation may also rest on runs that weren't added for it."]}}